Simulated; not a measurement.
{"formula": "LiC5H3O2N4·2H2O", "space_group": "P1", "property": "surface energy and band edges", "of": {"face": "(1 0 0)", "terminations": ["HO, with H at 0.19 Å beneath it as cut", "H, with H at 0.37 Å and O at 0.52 Å beneath it as cut"]}, "method": {"name": "r²SCAN+rVV10 on a slab", "program": "dft"}, "notes": ["The cut breaks only hydrogen bonds, 6.9 H···O (1.74 to 1.88 Å) per nm², for the two new faces together.", "The slab's two sides differ, so its energy and stress are their means, and any pair of numbers is in the order of the terminations.", "The slab is bare and stoichiometric. A learned potential (PET-OMat) chose its cut.", "The remaining notes are on the crystal's structure and ground state.", "The gap in r²SCAN+rVV10 is typically 20 to 30% too narrow, by our tests."], "caution": "Some of these results are doubtful; see the notes after them.", "structure": {"cell": {"a": 4.434, "b": 5.44, "c": 8.351, "alpha": 105.48, "beta": 103.2, "gamma": 94.7}, "sites": [["Li", "1a", -0.0038, 0.0018, 0.0005], ["C", "1a", 0.1162, 0.6483, 0.5011], ["C", "1a", 0.2314, 0.6192, 0.7643], ["C", "1a", 0.7942, 0.9838, 0.5326], ["C", "1a", 0.93, 0.7681, 0.264], ["C", "1a", 0.9769, 0.822, 0.6062], ["O", "1a", 0.3772, 0.2153, 0.166], ["O", "1a", 0.6456, 0.1468, 0.6044], ["O", "1a", 0.7402, 0.2554, 0.9455], ["O", "1a", 0.8858, 0.7556, 0.1067], ["N", "1a", 0.0528, 0.8007, 0.7713], ["N", "1a", 0.1019, 0.6138, 0.3342], ["N", "1a", 0.2767, 0.5209, 0.6047], ["N", "1a", 0.7877, 0.9469, 0.3617], ["H", "1a", 0.3025, 0.3752, 0.2219], ["H", "1a", 0.3364, 0.5517, 0.8715], ["H", "1a", 0.4111, 0.3791, 0.5733], ["H", "1a", 0.4986, 0.2528, 0.0886], ["H", "1a", 0.6471, 0.0503, 0.2973], ["H", "1a", 0.6917, 0.2129, 0.8187], ["H", "1a", 0.8249, 0.4414, 0.993]], "relaxed_in": "r²SCAN+rVV10", "starting_structure": "a measured one from the Crystallography Open Database", "slab": {"atoms": 105, "thickness_A": 21.3, "surface_cell": {"a": 5.44, "b": 8.35, "gamma": 105.5}}}, "values": {"mean_surface_energy_J_per_m2": null, "ionisation_energy_eV": null, "electron_affinity_eV": null}, "ground_state": {"method": "r²SCAN+rVV10", "program": "dft", "energy_above_hull_meV_per_atom": 81, "magnetic_order": "none"}, "notes_on_the_results": {"notes": ["Those differ slightly, which adds to the error of any difference between the runs, and can by itself fail a check.", "As cut, the slab has an electric field inside, from a polar cut or from charge that passes between its sides, and it wasn't relaxed. Another termination of this face needn't have one. Such a field tilts a slab's levels, and makes its energy depend on its thickness. So its figures are unreliable, and none is given as a value.", "The remaining notes are on the crystal's structure and ground state.", "Its volume ends 5% smaller than in the measured structure from which it began. The calculation leaves out thermal and zero-point expansion."], "on_the_method": {"known_error": "None applies, since it gives no value."}}, "run_times": {"this_property": ["The learned potential PET-OMat, first guess at the structure, which DFT may not use (21 atoms): 12 s on 4 vCPUs (Intel Xeon).", "The learned potential PET-OMat, screening and relaxations of candidate slabs, 5 runs (at most 128 atoms): from 2.9 min (1 face) to 11 min (15 faces) on 16 vCPUs (Intel Xeon), summing to 28 min.", "r²SCAN+rVV10 single point, 18 runs: from 7 s (21 atoms, 81 k-points) to 5.5 min (126 atoms, 56 k-points, cell with vacuum) on 16 vCPUs, summing to 24 min.", "r²SCAN+rVV10 single point, 2 runs (84 atoms, cell with vacuum): 3.0 min (15 k-points) and 5.9 min (91 k-points) on 16 vCPUs.", "r²SCAN+rVV10 single point with band energies, 2 runs (21 atoms, bands at 1 k-point): 14 s (36 k-points) and 17 s (48 k-points) on 4 vCPUs (Intel Xeon).", "HSE06 single point with band energies (21 atoms, 36 k-points, bands at 4 k-points): 16 s on 16 vCPUs (Intel Xeon).", "Together these used 16 vCPU-hours.", "These runs were for 6 cuts of its faces together."]}}